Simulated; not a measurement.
{"formula": "Cs2ZnO2", "space_group": "P2_1/c", "property": "spin–orbit splittings at the band edges", "method": {"name": "r²SCAN with spin–orbit coupling", "program": "dft", "known_error": "In our tests on 11 semiconductors with no atom heavier than tellurium, r²SCAN's split-off energies were typically 5% under the measured ones (in Carrier and Wei, arXiv:cond-mat/0403409), while its gaps are usually too narrow, and its spin splittings have had only one test against measurement (Sakano et al., arXiv:1205.3005)."}, "notes": ["The bands, and so the gap, were made self-consistent with spin–orbit coupling, with no atom moved.", "The crystal has an inversion, which with time reversal keeps every level twofold, so no band's spins are split.", "Coordinates of k are in the reciprocal axes of the conventional cell.", "The remaining notes are on the crystal's structure and ground state.", "The gap of an oxide of Zn, Cd, In or tetravalent Sn in r²SCAN is often half the real one."], "values": {"r²SCAN_gap_without_the_coupling_eV": 2.23, "r²SCAN_gap_with_the_coupling_eV": 2.23, "valence_top_at": "near k = (0.5, 0.08, 0)", "conduction_bottom_at": "Γ", "valence_spin_splitting_meV": 0, "valence_spin_splitting_coefficient_α_eV_Å": 0, "conduction_spin_splitting_meV": 0, "conduction_spin_splitting_coefficient_α_eV_Å": 0}, "structure": {"cell": {"a": 9.866, "b": 6.62, "c": 16.411, "beta": 117.3}, "sites": [["Cs", "4e", 0.0716, 0.0761, 0.1207], ["Cs", "4e", 0.1778, 0.5895, 0.2593], ["Cs", "4e", 0.3554, 0.6748, 0.5239], ["Cs", "4e", 0.4255, 0.1391, 0.6617], ["Zn", "4e", 0.0851, 0.0553, 0.4599], ["Zn", "4e", 0.2536, 0.1326, 0.3721], ["O", "4e", 0.1186, 0.588, 0.8614], ["O", "4e", 0.1302, 0.6175, 0.069], ["O", "4e", 0.2287, 0.2235, 0.9677], ["O", "4e", 0.3556, 0.1905, 0.3053]], "relaxed_in": "r²SCAN", "starting_structure": "a calculated one from the Materials Project"}, "ground_state": {"method": "r²SCAN", "program": "dft", "energy_above_hull_meV_per_atom": 0, "magnetic_order": "none"}, "notes_on_the_results": {"notes": ["Without the coupling, neither edge is a threefold level that lies clear of the other bands, so no split-off energy is given."]}, "run_times": {"this_property": ["r²SCAN+SOC single point with band energies (40 atoms, 12 k-points, with a search for the band edges over many further k-points): 43 s on 16 vCPUs (AMD EPYC)."]}}